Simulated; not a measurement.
{"title": "NH₂* → NH* + H*, at the two atoms of one dimer (Si–NH₂ and Si–H) on Si₀.₅Ge₀.₅(001)-2×1, strained to the lattice of Si (−2.0%)", "sort": "decomposition of an adsorbed fragment", "process": "epitaxy on Si₀.₅Ge₀.₅ from the vapour, or its doping, pretreatment or contamination", "equation": "NH₂* → NH* + H*", "surface": "Si₀.₅Ge₀.₅(001)-2×1, strained to the lattice of Si (−2.0%): rows of dimers, eight to a cell. It is clean but for the reacting site. The site is the two atoms of one dimer (Si and Si), of which the first bears NH₂ and the second H. In the equation, * marks a group on the surface.", "series": [{"series": "decomposition of an adsorbed fragment, as the reaction changes (crystal: Si₀.₅Ge₀.₅; face: (001)-2×1; cover of the other sites: none; site: the two atoms of one dimer; other atom's group: H; strain: that of growth on Si)", "what_changes": "the reaction", "here": "NH₂* → NH* + H*, at the two atoms of one dimer (Si–NH₂ and Si–H)"}, {"series": "decomposition of an adsorbed fragment, as the crystal changes (reaction: NH₂* → NH* + H*; face: (001)-2×1; cover of the other sites: none; other atom's group: H; strain: that of growth on Si; at the two atoms of one dimer (Si–NH₂ and Si–H))", "what_changes": "the crystal", "here": "Si₀.₅Ge₀.₅"}], "method": {"slab": "The slab has 7 atomic layers, and was built, before its strain, at the weighted mean of the r²SCAN+rVV10 lattice constants of Si and Ge. Its atoms are in one fixed random arrangement, apart from the site's, and other arrangements would give other values. Its lowest two layers are held, as is the underside's ending of H. The top's reconstruction and cover were chosen, and weren't tested against others. For this record DFT relaxed all but the 64 held atoms of the slab's 148 (Ge₅₅Si₅₇NH₃₅), in a periodic cell of 15.37 by 15.37 Å at 90° (2.36 nm²) that is 25 Å high.", "dft": "Plane-wave PAW DFT in our DFT code, with a cutoff of 510 eV (around which the plane waves fade out), the single k-point (0.25, 0.25), Gaussian smearing of 0.02 eV and a dipole correction. Structures were converged on r²SCAN+rVV10's own forces, to 0.03 eV/Å unless a doubt says otherwise, by our optimiser, in which a learned potential only chooses the next point. Each energy is then a single point with a search for lower electronic states, magnetic ones included. The values in HSE06-D3(BJ), rev-vdW-DF2 and RPBE are such single points on r²SCAN+rVV10's structures, and not those methods' own minima or saddles. RPBE has no dispersion term, so can put a state that dispersion binds, as it does a large adsorbed molecule, far too high.", "search": "Paths were searched with the potential PET-MAD (PET-MAD-S 1.6, learned from r²SCAN without spin), with D3(BJ) added. From 21 choices of reacting atoms it relaxed 101 poses with the bonds half made, tried to climb from 16 of them to saddles, and drove the bonds from 10 other starts, and found 19 paths, repeats included. The choices were of these sorts: the group's H moves to a surface Ge atom that is two bonds from its site, and its N atom bonds to a surface Ge atom that is bonded to its site; the group's H moves to a surface Ge atom that is two bonds from its site, and its N atom bonds to a surface Si atom that is bonded to its site; the group's H moves to a surface Ge atom that is two bonds from its site, and its N atom bonds to a surface Si atom that is two bonds from its site; the group's H moves to a surface Ge atom that is two bonds from its site, and its N atom bonds to a surface Si atom that is three or more bonds from its site; the group's H moves to a surface Si atom that is two bonds from its site, and its N atom bonds to a surface Ge atom that is bonded to its site; the group's H moves to a surface Si atom that is two bonds from its site, and its N atom bonds to a surface Si atom that is bonded to its site; the group's H moves to a surface Si atom that is two bonds from its site, and its N atom bonds to a surface Ge atom that is two bonds from its site; the group's H moves to a surface Si atom that is two bonds from its site, and its N atom bonds to a surface Si atom that is three or more bonds from its site; and 5 more. 5 of the lowest paths were then tried in DFT. The record gives one that runs downhill from the gas if there is one, and otherwise the lowest, preferring those without side reactions. Each saddle has a negative curvature in DFT, and was followed down on both sides. A lower path, or another reaction altogether, may exist.", "zero_point_terms": "They are harmonic, from the vibrations of 13 atoms at and around the reacting bonds, with all the others held. Each is for r²SCAN+rVV10's own states, and needn't suit a method whose value is between others.", "warnings": "The optimiser's points go through the program's interface for dynamics, which can warn of a trajectory's energy whenever the search jumps to an unrelated structure. A real change of electronic state at a given structure shows against its single point, and is then listed as a doubt."}, "known_errors": ["This sort of step missed our check against measurements. Against a barrier that we estimated from the measured lifetime of SiH₃ on Si(001) and an assumed prefactor, with zero-point terms added and the lowest of our mechanisms, r²SCAN+rVV10 was 0.34 eV too low (36% of its size). On the same structures the error was 0.34 eV (37%) in HSE06-D3(BJ), 0.53 eV (56%) in rev-vdW-DF2, 0.40 eV (43%) in RPBE.", "In 94 random steps of this kind, a second search with two to four times the tries found a path more than 0.1 eV lower, or one with no barrier, in 6, where barriers averaged 1.0 eV. Six slower ones hadn't ended, and neither search can find a mechanism that wasn't among its routes.", "On our structures, mostly of non-metals, VASP's single points repeated 133 of r²SCAN+rVV10's barriers to 0.008 eV on average (1% of their mean size), and 159 reaction energies to 0.012 eV (1%). A finer k-mesh moved such values by under 0.01 eV on average (under 1%), and by 0.17 eV at most.", "Energies are electronic ones, extrapolated to no smearing, with no zero-point, thermal or entropy terms and no spin–orbit coupling. They hold for this slab and coverage, and the slab's size wasn't varied for this case."], "doubts": ["Some of these results are doubtful; see the notes after them."], "reacting_bonds": {"site_and_mechanism": "the group's H moves to a surface Si atom that is two bonds from its site, and its N atom bonds to a surface Si atom that is bonded to its site", "bonds_to_form": ["H147–Si15", "N146–Si12"], "bonds_to_break": ["N146–H147"], "bonds_free_to_break_or_stay": ["Si11–Si12"]}, "outcome": "Two saddles were found on the path.", "values": [{"quantity": "barrier", "definition": "The energy of saddle 1 less that of the surface before the step. It's the path's largest rise from a minimum to a later saddle.", "eV": {"r²SCAN+rVV10": 2.0, "HSE06-D3(BJ)": 2.24, "rev-vdW-DF2": 1.84, "RPBE": 1.89}, "agreement": "The slab's 3 methods with dispersion span 0.40 eV, or 20% of r²SCAN+rVV10's value.", "zero_point_term_to_add_eV": {"r²SCAN+rVV10": -0.18}}, {"quantity": "reverse barrier", "definition": "The energy of saddle 1 less that of the path's end. It's the largest such rise on the way back from the path's end.", "eV": {"r²SCAN+rVV10": 2.01, "HSE06-D3(BJ)": 2.09, "rev-vdW-DF2": 1.63, "RPBE": 1.52}, "agreement": "The slab's 3 methods with dispersion span 0.46 eV, or 23% of r²SCAN+rVV10's value.", "zero_point_term_to_add_eV": {"r²SCAN+rVV10": -0.11}}, {"quantity": "reaction energy", "definition": "The energy of the path's end less that of the surface before the step. It's negative where the step releases energy. The product is the minimum in which this path ends, and may not be the lowest.", "eV": {"r²SCAN+rVV10": -0.01, "HSE06-D3(BJ)": 0.15, "rev-vdW-DF2": 0.21, "RPBE": 0.37}, "agreement": "The slab's 3 methods with dispersion lie on both sides of zero, and span 0.22 eV.", "zero_point_term_to_add_eV": {"r²SCAN+rVV10": -0.07}}, {"quantity": "reaction energy to the lowest product found", "definition": "The same equation's energy, to the lowest product of a separate search over sites and conformers, which a learned potential proposed and DFT relaxed. No path to that product was calculated. This case's series take this value. Its route or site, before it relaxed: the group's H moves to a surface Si atom that is three or more bonds from its site, and its N atom bonds to a surface Si atom that is bonded to its site. In it Si8 is bonded to H148, Ge20, Ge24 and Ge7; Si11 is bonded to N146, Si27 and Ge23; Si12 is bonded to H145, N146, Ge28 and Ge24; N146 is bonded to H147, Si11 and Si12; H148 is bonded to Si8.", "eV": {"r²SCAN+rVV10": -0.21, "HSE06-D3(BJ)": -0.09, "rev-vdW-DF2": -0.18, "RPBE": 0.02}, "agreement": "The slab's 3 methods with dispersion agree on the sign, and span 0.12 eV, or 57% of r²SCAN+rVV10's value."}], "rate_constants": {"about": "log₁₀ of rates in s⁻¹ over one saddle at one site, by harmonic transition-state theory. Each takes its method's energies, and r²SCAN+rVV10's quantum vibrations of the atoms that the zero-point terms cover, with those under 50 cm⁻¹ raised to that. The spread is that of the methods with dispersion. It isn't the whole error, since tunnelling, other paths, anharmonic motion and the other atoms' entropy are left out. None is given where a barrier is too low for the theory, or from a molecule that the method binds by under 3kT. They haven't been checked against measurements, and aren't rates of growth or etching.", "tables": [{"of": "From the surface before the step over saddle 1.", "rates": [{"celsius": 400, "log10_per_second": {"r²SCAN+rVV10": -1.1, "HSE06-D3(BJ)": -2.8, "rev-vdW-DF2": 0.1, "RPBE": -0.2}, "spread_in_decades": 2.9}, {"celsius": 600, "log10_per_second": {"r²SCAN+rVV10": 2.1, "HSE06-D3(BJ)": 0.8, "rev-vdW-DF2": 3.1, "RPBE": 2.8}, "spread_in_decades": 2.3}, {"celsius": 800, "log10_per_second": {"r²SCAN+rVV10": 4.1, "HSE06-D3(BJ)": 3.0, "rev-vdW-DF2": 4.9, "RPBE": 4.7}, "spread_in_decades": 1.9}, {"celsius": 1000, "log10_per_second": {"r²SCAN+rVV10": 5.5, "HSE06-D3(BJ)": 4.6, "rev-vdW-DF2": 6.2, "RPBE": 6.0}, "spread_in_decades": 1.6}]}, {"of": "Backwards from the path's end over saddle 1.", "rates": [{"celsius": 400, "log10_per_second": {"r²SCAN+rVV10": -1.0, "HSE06-D3(BJ)": -1.6, "rev-vdW-DF2": 1.9, "RPBE": 2.7}, "spread_in_decades": 3.5}, {"celsius": 600, "log10_per_second": {"r²SCAN+rVV10": 2.4, "HSE06-D3(BJ)": 1.9, "rev-vdW-DF2": 4.6, "RPBE": 5.2}, "spread_in_decades": 2.7}, {"celsius": 800, "log10_per_second": {"r²SCAN+rVV10": 4.5, "HSE06-D3(BJ)": 4.1, "rev-vdW-DF2": 6.3, "RPBE": 6.8}, "spread_in_decades": 2.2}, {"celsius": 1000, "log10_per_second": {"r²SCAN+rVV10": 5.9, "HSE06-D3(BJ)": 5.6, "rev-vdW-DF2": 7.5, "RPBE": 7.9}, "spread_in_decades": 1.9}]}]}, "notes": ["Where two minima follow each other on the path, the saddle between them wasn't located. They can differ in conformation or in bonding.", "Some of this surface's bare mixed dimers have Si up, as a row's tilts were started alternating. ", "HSE06-D3(BJ)'s values are less sure, since the program warned of the surface before the step, saddle 1, saddle 2 and the path's end (dispersion reference change).", "rev-vdW-DF2's values are less sure, since the program warned of saddle 2 (changed order).", "RPBE's values are less sure, since the program warned of saddle 2 (changed order)."], "states": {"about": "All of these are r²SCAN+rVV10's, unless a key names another method. An atom's number is its place in the cell, and a bonded neighbour is any atom within about 1.3 times the sum of the covalent radii, which at a saddle can be a mere contact. Energies count from the surface before the step, with any arriving gas far away. An imaginary wavenumber is from DFT's curvature along a direction that the optimiser's model gave, so its size is a lower limit. Stiff vibrations are the harmonic ones above 1300 cm⁻¹, of the atoms around the reacting bonds alone. Bader's charges are left out where their basins were doubtful, and on a slab with covalent bonds between like atoms, where their signs can mislead. Löwdin's are on another scale, and are too positive by the electrons that their orbitals miss, as their mean shows. Atoms' moments are Hirshfeld's. A slab's gap and edges are those of the whole thin slab at its k-points, surface states and underside included, so they aren't the material's own. Those points omit Γ, so they can overstate even the slab's gap, and serve only to compare states. The dipole is the whole cell's, and is positive where its positive end is on top.", "in_order": [{"state": "the surface before the step", "is": "a minimum", "energy_eV": 0.0, "lengths_Å": {"H147–Si15": 3.4, "N146–Si12": 3.55, "N146–H147": 1.01, "Si11–Si12": 2.42}, "stiff_vibrations_per_cm": [1562, 2160, 3537, 3631], "bonded_neighbours_Å": {"Si11": "N146 1.72, Si27 2.35, Si12 2.42, Ge23 2.39", "Si12": "H145 1.49, Ge24 2.38, Ge28 2.38, Si11 2.42", "Si15": "Si31 2.37, Si27 2.39, Ge16 2.39", "N146": "H148 1.01, H147 1.01, Si11 1.72", "H147": "N146 1.01"}, "loewdin_charges_e": {"Si11": 0.55, "Si12": 0.17, "Si15": -0.14, "N146": -0.85, "H147": 0.34, "mean of all atoms": 0.04}, "gap_eV": {"r²SCAN+rVV10": 0.8, "HSE06-D3(BJ)": 1.18}, "band_edges_from_the_vacuum_eV": {"r²SCAN+rVV10": {"highest_filled": -5.06, "lowest_empty": -4.26}, "HSE06-D3(BJ)": {"highest_filled": -5.21, "lowest_empty": -4.03}}, "dipole_e_Å": 0.04}, {"state": "the path's start", "is": "a minimum", "energy_eV": 0.0, "lengths_Å": {"H147–Si15": 3.42, "N146–Si12": 3.55, "N146–H147": 1.01, "Si11–Si12": 2.42}}, {"state": "saddle 1", "is": "a saddle", "energy_eV": 2.0, "lengths_Å": {"H147–Si15": 1.59, "N146–Si12": 3.49, "N146–H147": 1.82, "Si11–Si12": 2.42}, "angles_deg": {"N146–H147–Si15": 133, "H147–N146–Si12": 98, "Si11–Si12–N146": 25}, "imaginary_wavenumber_per_cm": 804, "stiff_vibrations_per_cm": [1591, 2159, 3546], "bonded_neighbours_Å": {"Si11": "N146 1.66, Si27 2.35, Si12 2.42, Ge23 2.48", "Si12": "H145 1.49, Ge24 2.37, Ge28 2.38, Si11 2.42", "Si15": "H147 1.59, Si27 2.34, Si31 2.36, Ge16 2.41", "N146": "H148 1.01, Si11 1.66", "H147": "Si15 1.59"}, "loewdin_charges_e": {"Si11": 0.58, "Si12": 0.17, "Si15": 0.09, "N146": -0.88, "H147": 0.08, "mean of all atoms": 0.04}, "gap_eV": {"r²SCAN+rVV10": 0.62, "HSE06-D3(BJ)": 1.01}, "dipole_e_Å": -0.17}, {"state": "intermediate 1", "is": "a minimum", "energy_eV": 1.61, "lengths_Å": {"H147–Si15": 1.48, "N146–Si12": 3.55, "N146–H147": 3.34, "Si11–Si12": 2.45}}, {"state": "intermediate 2", "is": "a minimum", "energy_eV": 1.36, "lengths_Å": {"H147–Si15": 1.49, "N146–Si12": 3.62, "N146–H147": 3.84, "Si11–Si12": 2.42}}, {"state": "saddle 2", "is": "a saddle", "energy_eV": 1.58, "lengths_Å": {"H147–Si15": 1.49, "N146–Si12": 2.44, "N146–H147": 3.61, "Si11–Si12": 2.43}, "angles_deg": {"N146–H147–Si15": 84, "H147–N146–Si12": 110, "Si11–Si12–N146": 41}, "imaginary_wavenumber_per_cm": 225, "stiff_vibrations_per_cm": [2183, 2184, 3481], "bonded_neighbours_Å": {"Si11": "N146 1.69, Si27 2.34, Si12 2.43, Ge23 2.39", "Si12": "H145 1.49, Ge28 2.38, Ge24 2.39, Si11 2.43", "Si15": "H147 1.49, Si31 2.34, Si27 2.35, Ge16 2.44", "N146": "H148 1.02, Si11 1.69", "H147": "Si15 1.49"}, "loewdin_charges_e": {"Si11": 0.59, "Si12": 0.34, "Si15": 0.2, "N146": -0.76, "H147": -0.03, "mean of all atoms": 0.04}, "moments_muB": {"cell": -2.0, "Ge16": -0.55, "N146": -0.45, "Si11": -0.12, "Si12": -0.11}, "gap_eV": {"r²SCAN+rVV10": 0.66, "HSE06-D3(BJ)": 1.06}, "dipole_e_Å": -0.13}, {"state": "the path's end", "is": "a minimum", "energy_eV": -0.01, "lengths_Å": {"H147–Si15": 1.49, "N146–Si12": 1.74, "N146–H147": 4.2, "Si11–Si12": 3.15}, "stiff_vibrations_per_cm": [2165, 2171, 3527], "bonded_neighbours_Å": {"Si11": "N146 1.75, Si27 2.33, Ge23 2.39", "Si12": "H145 1.49, N146 1.74, Ge28 2.37, Ge24 2.38", "Si15": "H147 1.49, Si31 2.34, Si27 2.35, Ge16 2.44", "N146": "H148 1.01, Si12 1.74, Si11 1.75", "H147": "Si15 1.49"}, "loewdin_charges_e": {"Si11": 0.47, "Si12": 0.68, "Si15": 0.19, "N146": -0.9, "H147": -0.04, "mean of all atoms": 0.04}, "moments_muB": {"cell": 0.0, "Si11": -0.6, "Ge16": 0.55}, "gap_eV": {"r²SCAN+rVV10": 0.64, "HSE06-D3(BJ)": 1.02}, "dipole_e_Å": 0.04}]}, "structures": {"about": "Positions in Å of the reacting groups and the atoms that hold them, with the vacuum along +z. The slab is periodic in its plane, so two bonded atoms may be printed a cell apart. The minima and saddles are r²SCAN+rVV10's.", "the path's start": "Si11 8.32 7.77 15.31; Si12 10.74 7.74 15.33; Si15 8.23 11.52 15.55; Ge16 10.51 11.59 14.86; Ge23 7.82 5.72 14.18; Ge24 11.50 5.83 14.14; Si27 7.85 9.70 14.06; Ge28 11.47 9.55 13.98; Si31 7.83 13.32 14.06; H145 11.34 7.81 16.69; N146 7.52 7.84 16.84; H147 7.50 8.71 17.35; H148 7.54 7.04 17.46", "saddle 1": "Si11 8.36 7.98 15.47; Si12 10.77 7.74 15.35; Si15 8.29 11.40 15.33; Ge16 10.65 11.55 14.86; Ge23 7.80 5.84 14.34; Ge24 11.51 5.83 14.15; Si27 7.87 9.62 13.87; Ge28 11.51 9.52 13.94; Si31 7.76 13.36 14.11; H145 11.47 7.87 16.66; N146 7.76 8.71 16.83; H147 7.92 10.51 16.59; H148 8.00 8.42 17.77", "saddle 2": "Si11 8.43 7.74 15.23; Si12 10.86 7.78 15.36; Si15 8.45 11.53 15.30; Ge16 10.89 11.60 15.31; Ge23 7.80 5.67 14.22; Ge24 11.50 5.83 14.13; Si27 7.84 9.66 14.02; Ge28 11.47 9.64 14.00; Si31 7.83 13.39 14.01; H145 11.57 7.76 16.66; N146 8.92 8.11 16.81; H147 7.84 11.56 16.66; H148 9.03 7.36 17.49", "the path's end": "Si11 8.05 7.76 15.39; Si12 11.19 7.77 15.46; Si15 8.44 11.54 15.28; Ge16 10.88 11.59 15.28; Ge23 7.77 5.70 14.21; Ge24 11.53 5.82 14.13; Si27 7.81 9.65 14.04; Ge28 11.48 9.61 14.00; Si31 7.83 13.40 14.00; H145 12.19 7.80 16.56; N146 9.61 7.78 16.17; H147 7.86 11.57 16.65; H148 9.60 7.49 17.15"}, "notes_on_the_results": {"doubts": ["A further relaxation, which began with an unpaired electron on each lone dangling bond, lowered the lowest product by 0.04 eV in r²SCAN+rVV10, and the values use that form. The way to it wasn't calculated, and any other state with two such bonds may be too high by about as much.", "The program warned of the lowest product in HSE06-D3(BJ) (dispersion reference change).", "The total spin changes between intermediate 2 and saddle 2. The crossing between the spin states wasn't calculated, and may lie higher or slow the step.", "The total spin changes between saddle 2 and the path's end. The crossing between the spin states wasn't calculated, and may lie higher or slow the step.", "The program warned of the electronic state or energy of saddle 2 (changed order)."]}, "run_times": ["relaxations with the learned potential PET-MAD and D3(BJ) (148 atoms): 108 s on 8 vCPUs (Intel Xeon).", "r²SCAN+rVV10 relaxation in our DFT code, with the learned potential PET-MAD choosing the steps, 19 runs (148 to 150 atoms): 62 to 1,022 s each on 16 vCPUs (AMD EPYC, Intel Xeon).", "r²SCAN+rVV10 single point in our DFT code, with a search for lower electronic states, 29 runs (148 atoms): 132 to 779 s each on 16 vCPUs (AMD EPYC, AMD EPYC 9755, Intel Xeon).", "search for the step's paths with the learned potential PET-MAD and D3(BJ) (148 atoms): 2,675 s on 16 vCPUs (AMD EPYC).", "r²SCAN+rVV10 search for saddles and their ends in our DFT code, with the learned potential PET-MAD choosing the steps, 2 runs (148 atoms): 4,959 to 7,920 s each on 16 vCPUs (AMD EPYC).", "rev-vdW-DF2 single point in our DFT code, with a search for lower electronic states, 2 runs (148 atoms): 177 to 223 s each on 16 vCPUs (Intel Xeon, Intel Xeon 6975P-C).", "RPBE single point in our DFT code, with a search for lower electronic states, 2 runs (148 atoms): 81 to 183 s each on 16 vCPUs (AMD EPYC, AMD EPYC 9755).", "HSE06-D3(BJ) single point in our DFT code, with a search for lower electronic states, 2 runs (148 atoms): 30 to 48 s each on one H100.", "rev-vdW-DF2 single points on 3 structures in our DFT code, with a search for lower electronic states (148 atoms): 748 s on 16 vCPUs (AMD EPYC).", "RPBE single points on 3 structures in our DFT code, with a search for lower electronic states (148 atoms): 716 s on 16 vCPUs (Intel Xeon).", "HSE06-D3(BJ) single points on 3 structures in our DFT code, with a search for lower electronic states (148 atoms): 110 s on one H100.", "r²SCAN+rVV10 force constants by finite differences in our DFT code, 4 runs (148 atoms): 1,144 to 6,433 s each on 16 vCPUs (AMD EPYC, Intel Xeon).", "search for the lowest product with the learned potential PET-MAD and D3(BJ) (148 atoms): 592 s on 16 vCPUs (AMD EPYC)."]}